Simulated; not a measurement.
{"material": "amorphous Si₇₃Al₂₇ oxide", "family": "silicate glasses and oxynitrides", "design": {"base": "Si", "second": "Al", "second_percent": 27, "third": null, "third_percent": 0, "fourth": null, "fourth_percent": 0, "nitrogen": 0}, "nominal_atomic_percent": {"Al": 9.42, "O": 65.1, "Si": 25.48}, "method": "One cell of this glass, which learned potentials quenched from the melt and DFT then relaxed. One cell's values scatter about the glass's. Springs kept the hot anions from pairing. So fast a quench leaves more disorder than a real glass has, and the composition may really crystallise or unmix. VASP then calculated the cells in r²SCAN+rVV10 at one k-point, without spin. A cell counts as relaxed if no force is over 0.15 eV/Å. A learned potential proposes how the ions follow a strain or a field, and directions in which it slides are pinned. That can leave one cell's modulus a fifth too high. The moduli are Voigt's averages, an upper bound. Neighbours are counted within 1.32 times the cation's usual distance to its three nearest anions, and their means are over the cations. The mean bond length averages each kind of bond's median. The formation energy is from the elements' crystals and molecules, whose runs had their own cutoff and k-meshes, with no correction. The electrons' responses are plain r²SCAN's. The spectrum is of independent electrons on a finer mesh, with the empty bands raised by HSE06's shift. Tauc's line is fitted where α is 30,000 to 200,000 per cm, and no gap is given where it ends well below the cells' lowest transitions. The index is at 633 nm, from ε∞ in a finite field, with that spectrum's dispersion.", "check_against_measurements": {"summary": "Against measurements on dense films and bulk glasses of oxides and oxynitrides, this method's mean error, and its root-mean-square error in a change, were: density 1% low and 5% (45 cases); Young's modulus 18% low and 21% (29 cases); index 1% high and 3% (34 cases); dielectric constant κ 3% low and 37% (76 cases); Tauc gap 13% low and 23% (31 cases, and 1 with no value). Over amorphous materials of all sorts, they were 1% high and 2% for 50 bond lengths, and 1% high and 13% for 53 coordination numbers. No formation energy or thermal conductivity was compared.", "properties": {"density": {"bar": "met", "least_change_taken_as_resolved": "12%"}, "Young's modulus": {"bar": "missed, with an error in a change of 21% (23% among films), against a bar of 11% and 64% for predicting no change", "least_change_taken_as_resolved": "26%"}, "refractive index": {"bar": "missed, with an error in a change of 4.1% among films, against a bar of 3.5% and 19% for predicting no change", "least_change_taken_as_resolved": "7%"}, "dielectric constant κ": {"bar": "missed, with an error in a change of 37% (45% among films), against a bar of 15% and 90% for predicting no change", "least_change_taken_as_resolved": "45%"}, "Tauc gap": {"bar": "missed, with an error in a change of 23%, against a bar of 9% and 39% for predicting no change", "least_change_taken_as_resolved": "26%"}, "mean bond length": {"bar": "missed, with an error in a change of 2.7% among films, against a bar of 2% and 22% for predicting no change", "least_change_taken_as_resolved": "4%"}, "mean coordination number": {"bar": "missed, with an error in a change of 13% (15% among films), against a bar of 10% and 69% for predicting no change", "least_change_taken_as_resolved": "17%"}}}, "atoms_in_the_cell": {"Al": 10, "O": 67, "Si": 26}, "density_g_per_cm3": 2.467, "youngs_modulus_gpa": 73.226, "mean_coordination": 3.972, "mean_bond_length_angstrom": 1.65, "formation_energy_ev_per_atom": -3.005, "bulk_modulus_gpa": 49.846, "shear_modulus_gpa": 29.17, "failures": [], "structure_from_the_learned_potential": {"cubic_cell_side_angstrom": 11.195, "positions_angstrom": {"Al": [[8.841, 1.274, 6.186], [6.338, 8.686, 9.421], [8.445, 9.401, 6.834], [8.052, 0.097, 10.87], [8.739, 7.574, 4.878], [7.878, 3.253, 4.134], [10.988, 8.71, 1.746], [4.568, 10.175, 4.597], [5.893, 1.891, 5.108], [11.009, 1.856, 10.541]], "O": [[7.21, 5.052, 10.578], [4.447, 5.554, 4.486], [6.689, 1.993, 3.419], [9.718, 0.555, 10.126], [0.308, 4.189, 2.553], [2.226, 8.707, 7.821], [5.666, 3.047, 9.778], [5.839, 9.143, 4.073], [9.89, 6.353, 5.133], [0.973, 5.663, 9.528], [5.108, 8.22, 10.536], [2.398, 9.956, 10.088], [7.563, 2.337, 5.684], [7.726, 7.359, 3.564], [11.157, 3.265, 9.572], [6.929, 3.136, 1.011], [5.67, 1.247, 7.848], [0.661, 7.315, 1.481], [2.352, 6.624, 3.399], [7.746, 7.823, 6.375], [2.418, 5.495, 0.99], [10.892, 2.487, 1.058], [7.511, 9.277, 1.975], [8.165, 7.131, 0.6], [0.393, 8.184, 9.653], [3.133, 7.977, 1.198], [9.796, 9.261, 0.68], [0.421, 10.558, 8.517], [5.033, 3.296, 5.556], [2.853, 0.231, 1.017], [1.982, 4.652, 5.168], [7.622, 9.497, 10.571], [4.006, 0.09, 3.406], [1.841, 3.891, 7.738], [9.875, 1.57, 4.816], [10.806, 4.307, 6.445], [9.812, 1.064, 7.587], [3.992, 0.909, 9.884], [7.719, 11.009, 6.486], [9.505, 4.832, 0.724], [8.512, 5.481, 7.23], [6.695, 0.678, 10.045], [10.993, 9.386, 3.271], [0.478, 11.005, 5.203], [0.897, 8.503, 5.553], [9.557, 9.202, 5.387], [7.937, 0.766, 1.277], [6.945, 7.222, 8.695], [9.599, 6.328, 9.84], [4.901, 9.898, 1.299], [5.977, 5.715, 6.633], [6.986, 4.686, 4.439], [2.578, 3.76, 10.216], [10.78, 6.741, 7.58], [3.378, 9.498, 5.598], [1.094, 2.277, 5.789], [2.499, 2.988, 1.516], [0.919, 1.634, 3.273], [5.407, 0.222, 5.653], [5.247, 1.247, 1.393], [1.328, 1.118, 10.409], [9.174, 9.753, 8.341], [4.7, 4.388, 0.523], [9.021, 3.397, 2.892], [5.587, 7.509, 1.932], [2.864, 6.931, 6.015], [6.097, 9.751, 7.98]], "Si": [[10.068, 3.85, 1.83], [11.119, 9.542, 4.847], [2.16, 6.838, 1.807], [1.161, 3.811, 6.279], [0.275, 1.351, 4.761], [6.741, 1.719, 1.777], [4.231, 0.062, 1.831], [7.225, 6.487, 7.312], [5.629, 4.792, 5.3], [8.594, 5.804, 10.985], [6.157, 11.095, 7.114], [2.659, 0.288, 10.603], [8.278, 8.727, 0.682], [10.089, 11.054, 8.596], [3.101, 4.155, 0.49], [1.364, 9.328, 9.017], [6.596, 8.306, 2.942], [11.027, 6.735, 9.184], [2.377, 8.449, 6.235], [4.67, 8.354, 0.872], [6.12, 3.934, 11.057], [10.006, 5.702, 6.59], [5.457, 1.477, 9.46], [1.048, 2.776, 2.161], [2.905, 5.927, 4.754], [1.304, 4.1, 9.254]]}}, "structure_relaxed_by_dft": {"cubic_cell_side_angstrom": 11.173, "positions_angstrom": {"Al": [[8.815, 1.268, 6.173], [6.32, 8.668, 9.404], [8.439, 9.373, 6.817], [8.047, 0.096, 10.848], [8.728, 7.553, 4.851], [7.867, 3.238, 4.133], [10.965, 8.706, 1.724], [4.553, 10.152, 4.592], [5.863, 1.881, 5.082], [10.978, 1.862, 10.518]], "O": [[7.206, 5.051, 10.547], [4.439, 5.547, 4.46], [6.673, 1.992, 3.409], [9.701, 0.556, 10.103], [0.322, 4.186, 2.568], [2.222, 8.678, 7.811], [5.666, 3.051, 9.751], [5.809, 9.104, 4.069], [9.882, 6.338, 5.112], [0.983, 5.661, 9.514], [5.08, 8.205, 10.507], [2.398, 9.942, 10.077], [7.532, 2.323, 5.677], [7.697, 7.317, 3.556], [11.127, 3.268, 9.546], [6.932, 3.134, 1.001], [5.658, 1.245, 7.825], [0.628, 7.287, 1.475], [2.331, 6.623, 3.399], [7.739, 7.801, 6.354], [2.414, 5.488, 0.994], [10.88, 2.493, 1.059], [7.489, 9.257, 1.985], [8.16, 7.12, 0.617], [0.389, 8.181, 9.648], [3.1, 7.981, 1.206], [9.768, 9.274, 0.676], [0.43, 10.539, 8.485], [5.01, 3.289, 5.543], [2.838, 0.246, 1.024], [1.981, 4.621, 5.141], [7.591, 9.48, 10.552], [4.006, 0.102, 3.404], [1.851, 3.886, 7.725], [9.85, 1.57, 4.808], [10.79, 4.294, 6.44], [9.79, 1.057, 7.566], [3.989, 0.913, 9.868], [7.705, 10.976, 6.476], [9.501, 4.827, 0.722], [8.5, 5.469, 7.217], [6.699, 0.687, 10.017], [10.989, 9.372, 3.25], [0.478, 10.977, 5.201], [0.884, 8.474, 5.549], [9.536, 9.179, 5.365], [7.936, 0.759, 1.28], [6.938, 7.209, 8.683], [9.583, 6.327, 9.817], [4.886, 9.885, 1.294], [5.959, 5.706, 6.619], [6.975, 4.672, 4.429], [2.57, 3.743, 10.208], [10.77, 6.735, 7.562], [3.362, 9.461, 5.578], [1.098, 2.258, 5.788], [2.516, 2.985, 1.533], [0.923, 1.624, 3.27], [5.399, 0.213, 5.636], [5.241, 1.253, 1.377], [1.315, 1.121, 10.389], [9.161, 9.721, 8.329], [4.701, 4.388, 0.525], [9.012, 3.394, 2.898], [5.561, 7.488, 1.917], [2.848, 6.894, 6.015], [6.065, 9.724, 7.964]], "Si": [[10.059, 3.852, 1.837], [11.098, 9.518, 4.83], [2.134, 6.83, 1.806], [1.166, 3.794, 6.268], [0.275, 1.343, 4.755], [6.737, 1.718, 1.768], [4.223, 0.074, 1.827], [7.21, 6.475, 7.296], [5.614, 4.783, 5.284], [8.586, 5.799, 10.966], [6.141, 11.067, 7.099], [2.651, 0.299, 10.586], [8.254, 8.715, 0.685], [10.075, 11.027, 8.578], [3.103, 4.15, 0.497], [1.368, 9.313, 9.004], [6.57, 8.272, 2.935], [11.012, 6.73, 9.168], [2.364, 8.413, 6.227], [4.64, 8.342, 0.865], [6.118, 3.937, 11.031], [9.995, 5.692, 6.573], [5.452, 1.48, 9.438], [1.059, 2.771, 2.165], [2.894, 5.906, 4.739], [1.308, 4.096, 9.24]]}}, "run_times": ["melt and quench on the learned potential PET-MAD-S 1.6 (with VASP's single points, to correct its pressure) (103 atoms): 8,175 s on 4 vCPUs (AMD EPYC).", "r²SCAN+rVV10 relaxation in VASP, 6 runs (98 to 103 atoms): 189 to 443 s each on 16 vCPUs (AMD EPYC, Intel Xeon).", "r²SCAN response to a field in VASP, 4 runs (98 to 103 atoms): 607 to 1,367 s each on 16 vCPUs (AMD EPYC, Intel Xeon).", "r²SCAN+rVV10 force constants in VASP, 4 runs (98 to 103 atoms): 367 to 532 s each on 16 vCPUs (AMD EPYC, Intel Xeon).", "r²SCAN+rVV10 elastic constants in VASP, 6 runs (98 to 103 atoms): 627 to 1,026 s each on 16 vCPUs (AMD EPYC, Intel Xeon).", "HSE06 levels in VASP, 4 runs (98 to 103 atoms): 103 to 139 s each on 16 vCPUs (AMD EPYC, Intel Xeon).", "r²SCAN optical spectrum in VASP, 4 runs (98 to 103 atoms): 355 to 432 s each on 16 vCPUs (Intel Xeon).", "melt and quench on the learned potential PET-MAD-S 1.6, 5 runs (98 to 103 atoms): 3,078 to 7,150 s each on 4 vCPUs (AMD EPYC, Intel Xeon).", "r²SCAN response to a field in VASP (again, by damped steps, as the Born charges had missed their sum rule), 3 runs (98 to 103 atoms): 985 to 2,773 s each on 16 vCPUs (AMD EPYC, Intel Xeon)."]}